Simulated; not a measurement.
{"formula": "SiC", "space_group": "F-43m", "property": "a calculation that gave no result", "of": {"calculation": "a search for hops in a learned potential", "settings": {"ion": "C", "by": "interstitial"}}, "method": {"name": "a search for hops in a learned potential, for the crystal as relaxed in r²SCAN", "program": "UPET 0.3.1, and the DFT code"}, "notes": ["The remaining notes are on the crystal's structure and ground state.", "The gap in r²SCAN is typically 20 to 30% too narrow, by our tests."], "caution": "The crystal's structure or ground state is in some doubt; see the notes after the results.", "structure": {"cell": {"a": 4.356}, "sites": [["Si", "4a", 0, 0, 0], ["C", "4c", 0.25, 0.25, 0.25]], "relaxed_in": "r²SCAN", "starting_structure": "a measured one from the Crystallography Open Database"}, "ground_state": {"method": "r²SCAN", "program": "dft", "energy_above_hull_meV_per_atom": 0, "magnetic_order": "none"}, "notes_on_the_results": {"notes": ["No barrier is given for interstitial C, since the search in the learned potential failed to reach the saddle of a hop that may decide the barrier, and a second search, in PET-OMat, gave no sound path either. So DFT had no sound path to calculate. The search ran in the learned potential PET-MAD, in a supercell of 54 atoms that repeats every 9.2 Å, with the crystal's lattice held. The interstitial and its saddles were then relaxed again in a cell of 324 atoms (16.0 Å), whose energies are given. The potential has no notion of charge. The interstitial is at (0.25, 0.25, 0.40), with 2 Si at 1.81 Å and 1 C at 1.28 Å. Energies are counted from the interstitial's lowest form. The lowest hops are one of 0.64 Å along ⟨100⟩, with its saddle at 0.95 eV; one of 3.15 Å, at 1.80 eV; one of 3.14 Å, at 1.80 eV; another of 3.14 Å, at 1.81 eV; another of 3.15 Å, at 1.82 eV. Of 24 candidate hops, 8 were followed to a saddle. As the potential relaxes them, without DFT, the hops that it followed to a saddle cross the crystal in all three directions at 1.80 eV, which is at best an upper limit. That figure doesn't count as a value. Halfway along, and roughly relaxed by the potential in the smaller cell, one hop whose saddle wasn't reached lies at 1.50 eV. The search broke down there, so that is no result. Every barrier, place, length and energy here, but the perfect crystal's, comes from structures that the learned potential relaxed and DFT didn't. Fixed settings of the search for hops, unless a run says otherwise: BFGS relaxes the defect's forms to 0.015 eV/Å or for 150 steps, whichever comes first. A band starts with 5 to 9 images between its ends, and has springs of 1 eV/Å² and the improved tangent. FIRE moves it to 0.3 eV/Å or for 25 steps, and then, with its top image climbing and looser limits for the others, to 0.04 eV/Å or for 80 steps. A band that passes a resting place is split there. A top image that hasn't settled is then moved on its own, by BFGS. A hop is given up if its ends relax to other places, if over 0.12 eV/Å is left on its top image, or if an atom jumps over 2.2 Å between images. In a larger cell BFGS relaxes each form and saddle to 0.01 eV/Å or for 110 steps, with a saddle kept from moving along its band. Any band still running 120 minutes into the search is stopped, and so is any relaxation at 180 minutes. Within one search, any second potential only recalculates the energies, with no atom moved, and its figures aren't given here.", "The remaining notes are on the crystal's structure and ground state.", "One structure of this formula that might lie lower, SiC (space group R3m, with 98 atoms in its primitive cell), went uncalculated, so the energy above the hull may be too low."]}, "run_times": {"this_calculation": ["The learned potential PET-MAD, relaxations and nudged elastic bands for an interstitial's hops (55 atoms, at least 8 paths, minima and saddles relaxed again with 325 atoms): 39 min on 16 vCPUs (AMD EPYC).", "The learned potential PET-OMat, relaxations and nudged elastic bands for an interstitial's hops (55 atoms, at least 2 paths, minima and saddles relaxed again with 325 atoms): 35 min on 16 vCPUs (AMD EPYC).", "Together these used 20 vCPU-hours."]}}